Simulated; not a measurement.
{"series": "Scattering at Rh(111), with an ordered layer", "what_changes": "the layer", "about": "These values are gathered from the members' own records, and the series may have further members that aren't given here. A pair of members is compared in the methods that have both. The methods disagree on it if two put it in opposite orders, each by more than any stated margin, and it's otherwise too close to tell if one is within that margin. Signs are counted likewise. A percentage is null where the mean size is within the margin. Agreement between methods doesn't show that they're right.", "quantities": [{"quantity": "drift_lost", "methods_and_checks": [{"for": ["flat and bare"], "about": "Plane-wave PAW DFT in the DFT code gave the probabilities with which the face reflects each Bloch state at the Fermi level of a half-infinite crystal into each other one. Boltzmann's equation then gave what that costs a current along the face, with the crystal's own band velocities and one mean free path for all states. Nothing is fitted. Each face is flat, and was relaxed in r²SCAN in its smallest repeat. All methods share those structures. Faces and their endings were chosen by their geometry, and not by their energies. drift_lost is 0 for a face that keeps every electron's velocity along it, and 1 for a diffuse one, and it passes 1 where electrons are turned back. One minus it is the specularity that gives a thick film the same resistivity under Fuchs' boundary condition on this crystal's own Fermi surface. That isn't the one that the free-electron formula would fit, nor the share that keeps its wavevector. The added resistivity times the thickness is for one such face on a film that is much thicker than the mean free path, and doesn't depend on that path. Both are means over the current's directions in the face, unless one is named. A point defect's cross-section is the rise in drift_lost over the flat bare face's, times the area for each defect. The atoms are frozen. Left out are roughness on scales beyond the cell, any conduction by surface states or by a covering layer itself, collisions while an electron lingers at the face, and a thin film's own quantised bands. This method missed its lab check. The main method differed from 14 measured rises in resistivity of thin single-crystal films, of 6 elemental metals, by a factor of 1.8 on average (all too low), with a guessed roughness or cover and the other face diffuse. In the one magnet it was over fourfold too low. It differed from 12 measured effects of covering or roughening a face by a factor of 2.0 on average, and on differences between one metal's covers did hardly better than predicting none. Nearly all of those measurements are from one laboratory. No compound has a firm check. Earlier calculations of scattering at faces missed too. For adsorbates in eight small cells, a cutoff of 570 eV, a thicker slab and a denser self-consistent mesh each moved drift_lost by at most 1.5%, four times the summed k-points by at most 3% (but one bare face's by 7%), and a deeper and finer relaxation by at most 6%. Cells 1.5 times as wide moved it by at most 3% for four rough faces and by +13% for an oxidised one, and raised four lone adsorbates' cross-sections by 0 to 23%. A smearing of 0.2 eV can itself change a face's reflections. Quantum wave packets, in tight-binding models fitted to DFT, were run on wide unrelaxed films 4 to 10 nm thick, with a lifetime of 15 fs. Their rise over the bulk's resistivity was the following multiple of this model's for the same finite film: 1.07 to 1.4 for rough Cu(111) and Cu(100), 1.4 to 1.6 for rough Rh(111), 1.6 to 2.4 for rough Mo(100), 0.8 to 0.9 for flat Cu(111), 1.2 to 1.3 for flat Rh(111), and 1.6 to 1.9 for flat Mo(100). On flat Cu(100) they gave a rise of 2 to 4%, where this model gives under 0.5%."}, {"for": ["an ordered layer of H, with one on each of the face's smallest repeats", "an ordered layer of O, with one on each of the face's smallest repeats"], "about": "Plane-wave PAW DFT in the DFT code gave the probabilities with which the face reflects each Bloch state at the Fermi level of a half-infinite crystal into each other one. Boltzmann's equation then gave what that costs a current along the face, with the crystal's own band velocities and one mean free path for all states. Nothing is fitted. Structures were relaxed in r²SCAN (with rVV10 under a sheet), in cells about 1 nm wide, but for steps and ordered layers. A learned potential first relaxed any defects and roughness, and annealed or melted any cover that was laid at random, which may have ordered. All methods share those structures. Faces and their endings were chosen by their geometry, and not by their energies. drift_lost is 0 for a face that keeps every electron's velocity along it, and 1 for a diffuse one, and it passes 1 where electrons are turned back. One minus it is the specularity that gives a thick film the same resistivity under Fuchs' boundary condition on this crystal's own Fermi surface. That isn't the one that the free-electron formula would fit, nor the share that keeps its wavevector. The added resistivity times the thickness is for one such face on a film that is much thicker than the mean free path, and doesn't depend on that path. Both are means over the current's directions in the face, unless one is named. A point defect's cross-section is the rise in drift_lost over the flat bare face's, times the area for each defect. The atoms are frozen. Left out are roughness on scales beyond the cell, any conduction by surface states or by a covering layer itself, collisions while an electron lingers at the face, and a thin film's own quantised bands. This method missed its lab check. The main method differed from 14 measured rises in resistivity of thin single-crystal films, of 6 elemental metals, by a factor of 1.8 on average (all too low), with a guessed roughness or cover and the other face diffuse. In the one magnet it was over fourfold too low. It differed from 12 measured effects of covering or roughening a face by a factor of 2.0 on average, and on differences between one metal's covers did hardly better than predicting none. Nearly all of those measurements are from one laboratory. No compound has a firm check. Earlier calculations of scattering at faces missed too. For adsorbates in eight small cells, a cutoff of 570 eV, a thicker slab and a denser self-consistent mesh each moved drift_lost by at most 1.5%, four times the summed k-points by at most 3% (but one bare face's by 7%), and a deeper and finer relaxation by at most 6%. Cells 1.5 times as wide moved it by at most 3% for four rough faces and by +13% for an oxidised one, and raised four lone adsorbates' cross-sections by 0 to 23%. A smearing of 0.2 eV can itself change a face's reflections. Quantum wave packets, in tight-binding models fitted to DFT, were run on wide unrelaxed films 4 to 10 nm thick, with a lifetime of 15 fs. Their rise over the bulk's resistivity was the following multiple of this model's for the same finite film: 1.07 to 1.4 for rough Cu(111) and Cu(100), 1.4 to 1.6 for rough Rh(111), 1.6 to 2.4 for rough Mo(100), 0.8 to 0.9 for flat Cu(111), 1.2 to 1.3 for flat Rh(111), and 1.6 to 1.9 for flat Mo(100). On flat Cu(100) they gave a rise of 2 to 4%, where this model gives under 0.5%."}], "members": [{"member": "flat and bare", "r²SCAN": 0.642, "PBEsol": 0.63, "LAK": 0.66}, {"member": "an ordered layer of H, with one on each of the face's smallest repeats", "note": "It has one in each 6.2 Å². The layer's amount and order were imposed, and its stability wasn't tested. The layer was given the face's own period, so it can change no wavevector along it, as one with a moiré or with disorder could.", "r²SCAN": 0.571, "PBEsol": 0.586, "LAK": 0.569}, {"member": "an ordered layer of O, with one on each of the face's smallest repeats", "note": "It has one in each 6.2 Å². The layer's amount and order were imposed, and its stability wasn't tested. The layer was given the face's own period, so it can change no wavevector along it, as one with a moiré or with disorder could.", "r²SCAN": 0.518, "PBEsol": 0.516, "LAK": 0.531}], "agreement": {"margin": 0.02, "all methods": {"on_each_member's_sign": {"agree": 3, "disagree": 0}, "on_each_pair's_order": {"agree": 3, "disagree": 0}}, "PBEsol against r²SCAN": {"on_each_member's_sign": {"agree": 3, "disagree": 0}, "on_each_pair's_order": {"agree": 3, "disagree": 0}, "mean_difference": 0.000333, "mean_absolute_difference_as_percent_of_the_mean_size": 1.7, "mean_absolute_difference_in_changes_between_members_as_percent_of_their_mean_size": 21.8}, "LAK against r²SCAN": {"on_each_member's_sign": {"agree": 3, "disagree": 0}, "on_each_pair's_order": {"agree": 3, "disagree": 0}, "mean_difference": 0.00967, "mean_absolute_difference_as_percent_of_the_mean_size": 1.9, "mean_absolute_difference_in_changes_between_members_as_percent_of_their_mean_size": 16.1}}}]}